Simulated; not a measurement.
{"formula": "BaLaAgTe2S", "space_group": "Cmcm", "property": "effective masses", "method": {"name": "r²SCAN+rVV10 without spin–orbit coupling or phonons, as the bare bands' conductivity masses, averaged over each edge's carriers at 300 K", "program": "The DFT code and BoltzTraP2 26.3.1", "known_error": "In our tests against HSE06 with spin–orbit coupling, r²SCAN's mean masses were 8% off for the electrons of 12 semiconductors and 13% off for the holes of nine, which were mostly too light."}, "notes": ["A carrier's mass is the harmonic mean over directions.", "The distance to the next band is the least at one k-point, among the states within 0.1 eV of the edge.", "Spin–orbit coupling on its heavy atoms can change the masses markedly.", "Spin–orbit coupling splits a degenerate valence top, and can make the holes' density-of-states mass lighter.", "Coordinates of k are in the reciprocal axes of the conventional cell.", "The remaining notes are on the crystal's structure and ground state.", "r²SCAN+rVV10 puts Cu's and Ag's filled d levels too high, so such a compound's gap is typically 0.6 to 1.1 eV too narrow, and can close.", "With spin–orbit coupling a gap in r²SCAN+rVV10 is usually too narrow, so it needn't be nearer the real one than the gap without."], "values": {"electron_mass_mₑ": 0.57, "electron_masses_by_direction_mₑ": {"along a": 0.39, "along b": 0.63, "along c": 0.87}, "electron_density_of_states_mass_mₑ": 0.58, "effective_density_of_conduction_states_at_300_K_per_cm3": 1.1e+19, "conduction_bottom_at": "zone-boundary point k = (0, 1, 0)", "distance_to_the_next_conduction_band_eV": 0.38, "hole_mass_mₑ": 0.84, "hole_masses_by_direction_mₑ": {"along a": 0.56, "along b": 0.73, "along c": 2.3}, "hole_density_of_states_mass_mₑ": 1.5, "effective_density_of_valence_states_at_300_K_per_cm3": 4.4e+19, "valence_top_at": "Γ", "distance_to_the_next_valence_band_eV": 0.0}, "structure": {"cell": {"a": 4.518, "b": 14.862, "c": 11.006}, "sites": [["Ag", "4c", 0, 0.4775, 0.25], ["Ba", "4c", 0, 0.7263, 0.25], ["La", "4a", 0, 0, 0], ["Te", "8f", 0, 0.3527, 0.0604], ["S", "4c", 0, 0.07, 0.25]], "relaxed_in": "r²SCAN+rVV10", "starting_structure": "a calculated one from the Open Quantum Materials Database"}, "ground_state": {"method": "r²SCAN+rVV10", "program": "dft", "energy_above_hull_meV_per_atom": 20, "magnetic_order": "none"}, "notes_on_the_results": {"notes": ["Two bands meet at the valence top."]}, "run_times": {"this_property": ["r²SCAN+rVV10 single point with band energies, 6 runs (12 atoms, 24 k-points): from 9 s (bands at 34 k-points) to 30 s (bands at 320 k-points) on 16 vCPUs (AMD EPYC), summing to 2.2 min.", "BoltzTraP2, band interpolation and Boltzmann transport (12 atoms, 6 bands, 698 irreducible k-points): 11 s on 4 vCPUs (AMD EPYC).", "Together these used 36 vCPU-minutes."]}}